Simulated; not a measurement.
{"formula": "TaAl28", "space_group": "I-43m", "property": "electric field gradients and quadrupole couplings", "method": {"name": "r²SCAN", "program": "dft", "known_error": "In our tests on 74 crystals, 83 quadrupole couplings of various elements lay typically 10% from the measured ones, and within 25% four times in five, though small ones can be far off."}, "notes": ["The gradients are for atoms at rest. Vzz is the tensor's principal value of largest size. A coupling is the size of eQVzz/h, for the isotope's tabulated quadrupole moment Q (Stone, IAEA, INDC(NDS)-0833, 2021). A site's number counts its element's sites in the structure's order.", "Spin–orbit coupling is left out, which can move the gradients at and beside Ta. In our tests it moved some heavy elements' by next to nothing, and Bi's in Bi₂Se₃ by over half."], "caution": "Some of these results are doubtful; see the notes after them.", "values": {"sites": {"Ta": {"Vzz_1e21_V_per_m2": 0.0}, "Al1": {"Vzz_1e21_V_per_m2": -1.28, "asymmetry": 0.0, "Vzz_axis": "along ⟨111⟩ (towards a neighbouring Ta)", "isotope": "27Al", "quadrupole_coupling_size_MHz": 4.54, "highest_NQR_line_MHz": 1.36}, "Al2": {"Vzz_1e21_V_per_m2": -0.76, "asymmetry": 0.66, "Vzz_axis": "at 77° to its shortest bond (to Al)", "isotope": "27Al", "quadrupole_coupling_size_MHz": 2.69, "highest_NQR_line_MHz": 0.752}, "Al3": {"Vzz_1e21_V_per_m2": 0.96, "asymmetry": 0.81, "Vzz_axis": "along ⟨110⟩", "isotope": "27Al", "quadrupole_coupling_size_MHz": 3.39, "highest_NQR_line_MHz": 0.926}}}, "structure": {"cell": {"a": 9.796}, "sites": [["Ta", "2a", 0, 0, 0], ["Al", "8c", 0.1701, 0.1701, 0.1701], ["Al", "24g", 0.0927, 0.0927, 0.717], ["Al", "24g", 0.1391, 0.1391, 0.4503]], "relaxed_in": "r²SCAN", "starting_structure": "a calculated one from the Open Quantum Materials Database"}, "ground_state": {"method": "r²SCAN", "program": "dft", "energy_above_hull_meV_per_atom": 98, "magnetic_order": "none"}, "notes_on_the_results": {"notes": ["At Al2, a coarser mesh of k-points changes the gradient by 6%.", "At Al3, a coarser mesh of k-points changes the gradient by 7%.", "By Löwdin's projections, Al1's p orbital along the axis of Vzz holds 0.71 electrons, and the two across it 0.61 each on average; Al2's p orbital along the axis of Vzz holds 0.74 electrons, and the two across it 0.70 each on average; Al3's p orbital along the axis of Vzz holds 0.65 electrons, and the two across it 0.69 each on average. These counts move charge from anions to cations, so they compare only between sites with like neighbours, and to about 0.03 electron. In our tests an imbalance of under 0.2 electron followed the gradient poorly.", "Where the asymmetry is near 1, Vzz's sign and axis say little."]}, "run_times": {"this_property": ["r²SCAN single point with electric field gradients (29 atoms, 6×6×6 k-mesh): 8 s on 16 vCPUs (Intel Xeon).", "r²SCAN single point with electric field gradients (29 atoms, 5×5×5 k-mesh): 9 s on 4 vCPUs (AMD EPYC).", "r²SCAN single point (29 atoms, 6×6×6 k-mesh): 10 s on 16 vCPUs (Intel Xeon).", "Together these used 5.4 vCPU-minutes."]}}